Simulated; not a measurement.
{"formula": "C29H33BNO2P", "space_group": "P1", "property": "Bader charges", "method": {"name": "r²SCAN+rVV10, with Bader's analysis of the density", "program": "our DFT code", "known_error": "In our tests on over 100 crystals, our DFT code's and VASP's mean charges of an element differed by 0.01 e in the median, and by about 0.3 e at most, in perchlorates, where our DFT code's match a calculation with all the electrons."}, "notes": ["Sites are numbered by element in the order of the structure's list, and are given only where an element's atoms differ by 0.05 e or more.", "A Bader charge is not an oxidation state: in a salt it's usually smaller, and in an alloy it also counts how the atoms share the space.", "Our own script averages the atoms' charges, and gives any maximum of the density on a bond between two like atoms of a non-metal or metalloid to those atoms.", "The remaining notes are on the crystal's structure and ground state.", "In a crystal of molecules, the gap in r²SCAN+rVV10 was typically 35 to 45% narrower than by G₀W₀ in our tests."], "structure": {"cell": {"a": 7.594, "b": 9.191, "c": 10.246, "alpha": 95.06, "beta": 108.44, "gamma": 110.58}, "sites": [["C", "1a", 0, 0, 0], ["C", "1a", -0.0159, 0.3808, 0.9256], ["C", "1a", 0.0137, -0.0003, 0.6391], ["C", "1a", 0.0303, 0.3827, 0.3045], ["C", "1a", 0.0581, 0.995, 0.1422], ["C", "1a", 0.0525, 0.1588, 0.6849], ["C", "1a", 0.1266, 0.3114, 0.4], ["C", "1a", 0.1339, 0.5412, 0.3042], ["C", "1a", 0.1607, 0.9419, 0.6972], ["C", "1a", 0.2, 0.7233, 0.9911], ["C", "1a", 0.2135, 0.4528, 0.9689], ["C", "1a", 0.2377, 0.2615, 0.7885], ["C", "1a", 0.2799, 0.4329, 0.8429], ["C", "1a", 0.3243, 0.3975, 0.4963], ["C", "1a", 0.3318, 0.6288, 0.3977], ["C", "1a", 0.3471, 0.0441, 0.7997], ["C", "1a", 0.3855, 0.2031, 0.8449], ["C", "1a", 0.4267, 0.5564, 0.4957], ["C", "1a", 0.4382, 0.7984, 0.3976], ["C", "1a", 0.4461, 0.9148, 0.4988], ["C", "1a", 0.5289, 0.0755, 0.4988], ["C", "1a", 0.5251, 0.8458, 0.2978], ["C", "1a", 0.6068, 0.1228, 0.3963], ["C", "1a", 0.6068, 0.0084, 0.2982], ["C", "1a", 0.6573, 0.8236, 0.9599], ["C", "1a", 0.7142, 0.8187, 0.1024], ["C", "1a", 0.7261, 0.5755, 0.6752], ["C", "1a", 0.8002, 0.9136, 0.9088], ["C", "1a", 0.9166, 0.9036, 0.1929], ["H", "1a", 0.0485, 0.1884, 0.4023], ["H", "1a", 0.0588, 0.5992, 0.2319], ["H", "1a", 0.0567, 0.6904, 0.0077], ["H", "1a", 0.1109, 0.07, 0.96], ["H", "1a", 0.1302, 0.8177, 0.6615], ["H", "1a", 0.1704, 0.7173, 0.8791], ["H", "1a", 0.2106, 0.4773, 0.6542], ["H", "1a", 0.214, 0.062, 0.2136], ["H", "1a", 0.2777, 0.3898, 0.0433], ["H", "1a", 0.2942, 0.8466, 0.0478], ["H", "1a", 0.3833, 0.8772, 0.5773], ["H", "1a", 0.3965, 0.3395, 0.5699], ["H", "1a", 0.4451, 0.5005, 0.8839], ["H", "1a", 0.4633, 0.0005, 0.8447], ["H", "1a", 0.5304, 0.2828, 0.9254], ["H", "1a", 0.532, 0.1626, 0.579], ["H", "1a", 0.5012, 0.7569, 0.8883], ["H", "1a", 0.4979, 0.4385, 0.2656], ["H", "1a", 0.6678, 0.2476, 0.3925], ["H", "1a", 0.6678, 0.4907, 0.1447], ["H", "1a", 0.671, 0.0459, 0.2201], ["H", "1a", 0.6504, 0.5251, 0.7457], ["H", "1a", 0.7449, 0.4826, 0.6134], ["H", "1a", 0.7782, 0.6185, 0.3434], ["H", "1a", 0.7552, 0.9156, 0.7976], ["H", "1a", 0.8733, 0.6693, 0.7382], ["H", "1a", 0.8752, 0.3176, 0.2314], ["H", "1a", 0.8682, 0.9203, 0.5595], ["H", "1a", 0.9118, 0.4313, 0.8431], ["H", "1a", 0.9242, 0.2524, 0.8852], ["H", "1a", 0.963, 0.8987, 0.3037], ["H", "1a", 0.9388, 0.2044, 0.6394], ["H", "1a", 0.9438, 0.4012, 0.0166], ["B", "1a", 0.6262, 0.5405, 0.2402], ["P", "1a", 0.5322, 0.6973, 0.1706], ["O", "1a", 0.1835, 0.5013, 0.7381], ["O", "1a", 0.6181, 0.6499, 0.5854], ["N", "1a", 0.303, 0.621, 0.0437]], "relaxed_in": "r²SCAN+rVV10", "starting_structure": "a measured one from the Crystallography Open Database"}, "values": {"mean_charges_e": {"C": 0.0, "H": 0.0, "B": 1.73, "P": 1.89, "O": -1.16, "N": -1.56}, "charges_of_unlike_sites_e": {"C1": -0.04, "C2": -0.02, "C3": -0.05, "C4": -0.02, "C5": -0.03, "C6": -0.05, "C7": -0.04, "C8": -0.02, "C9": -0.05, "C10": 0.34, "C11": 0.38, "C12": -0.05, "C13": 0.53, "C14": -0.06, "C15": 0.0, "C16": -0.05, "C17": -0.06, "C18": 0.52, "C19": 0.01, "C20": -0.03, "C21": -0.04, "C22": -0.64, "C23": -0.04, "C24": -0.05, "C25": -0.06, "C26": -0.66, "C27": 0.47, "C28": -0.05, "C29": -0.04, "H1": 0.06, "H2": 0.06, "H3": 0.02, "H4": 0.06, "H5": 0.05, "H6": 0.04, "H7": 0.58, "H8": 0.07, "H9": 0.06, "H10": 0.03, "H11": 0.06, "H12": 0.05, "H13": 0.01, "H14": 0.05, "H15": 0.05, "H16": 0.05, "H17": 0.07, "H18": -0.61, "H19": 0.07, "H20": -0.61, "H21": 0.06, "H22": 0.02, "H23": 0.04, "H24": -0.6, "H25": 0.06, "H26": 0.06, "H27": 0.04, "H28": 0.08, "H29": 0.01, "H30": 0.03, "H31": 0.05, "H32": 0.06, "H33": 0.02}, "mean_basin_volumes_Å3": {"C": 10.6, "H": 7.1, "B": 4.0, "P": 9.4, "O": 15.4, "N": 11.2}}, "ground_state": {"method": "r²SCAN+rVV10", "program": "our DFT code", "energy_above_hull_meV_per_atom": 217, "magnetic_order": "none"}, "notes_on_the_results": {"notes": ["The basins leave out 4% of the cell, where the density is under 0.001 electrons per bohr³."]}, "run_times": {"this_property": ["Our DFT code, r²SCAN+rVV10 single point with Bader charges (67 atoms, 72 k-points): 55 s on 16 vCPUs (AMD EPYC)."]}}